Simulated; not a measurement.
{"formula": "Na2Hg(HF2)F4", "space_group": "Pnnm", "property": "band gap", "method": {"name": "HSE06, without phonons or spin–orbit coupling, but for the values that name the coupling", "program": "dft", "known_error": "We have no test on such magnets, and in our tests on 44 magnetic insulators of 3d metals HSE06 missed the measured gap by 0.7 eV on average."}, "notes": ["The least direct gap is taken within one spin.", "HSE06's band edges were sought on its k-mesh, at points where the ground state's bands lie at or near their edges, and where its own levels pointed to a narrower gap. So a place that symmetry doesn't fix is usually taken from those bands, and is only rough.", "That is with the moments along c, and is only an estimate, since a magnet's band edges may be other states in the two methods.", "Coordinates of k are in the reciprocal axes of the conventional cell.", "The remaining notes are on the crystal's structure and ground state.", "r²SCAN can choose the wrong magnetic order, or give one to a crystal that really has none."], "caution": "The crystal's structure or ground state is in some doubt; see the notes after the results.", "structure": {"cell": {"a": 4.48, "b": 6.035, "c": 9.816}, "sites": [["Na", "4e", 0, 0, 0.1815], ["Hg", "2c", 0, 0.5, 0], ["H", "2d", 0, 0.5, 0.5], ["F", "4g", 0.2881, 0.106, 0], ["F", "8h", 0.2204, 0.6619, 0.1533]], "relaxed_in": "r²SCAN", "starting_structure": "a calculated one from the Alexandria database"}, "values": {"band_gap_eV": 2.27, "gap_type": "between opposite spins", "valence_top_at": "Γ", "conduction_bottom_at": "Γ", "least_direct_gap_eV": 3.31, "least_direct_gap_at": "near k = (0.32, 0, 0)", "band_gap_with_spin_orbit_eV": 2.24, "sizes_of_the_largest_moments_within_atomic_spheres_μB": {"Hg": 0.36, "F": 0.17}}, "ground_state": {"method": "r²SCAN", "program": "dft", "energy_above_hull_meV_per_atom": 40, "band_gap_eV": 0.95, "band_gap_with_spin_orbit_eV": 0.92, "magnetic_order": "ferromagnetic", "kind_of_order_is_decided_in_this_method": false}, "notes_on_the_results": {"notes": ["The valence top is in the majority spin, and the conduction bottom in the other.", "The gap with spin–orbit coupling is HSE06's, less the 0.03 eV that the coupling takes from the gap in r²SCAN on this structure.", "The remaining notes are on the crystal's structure and ground state.", "The magnetic order is undecided, since the lowest states are too close to rank with confidence.", "The gap depends on the order: in r²SCAN and on the same k-points, another state, with opposed spins and no net moment, has a gap that is 0.07 eV wider."]}, "run_times": {"this_property": ["HSE06 single point with band energies (20 atoms, 32 k-points, bands at 1 k-point, spin-polarised): 54 s on 16 vCPUs (Intel Xeon)."]}}